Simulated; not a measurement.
{"formula": "CsPrHgSe3", "space_group": "Cmcm", "property": "orbital make-up of the electronic states", "method": {"name": "r²SCAN+rVV10, with Löwdin's projections of the states", "program": "our DFT code", "known_error": "In our tests on 61 crystals, our DFT code and VASP agreed within 0.05 eV on a centre and 1 point on a share nine times in ten, but another choice of orbitals often changes a share by 10 to 60% of itself, and typically moves a centre by 0.1 eV, or by 0.3 for an early metal's d and 0.7 for a metal's p."}, "notes": ["Our DFT code projects the states on free atoms' orbitals, made orthogonal by Löwdin's method, and our own script averages over energy, so counts and shares are approximate.", "A shell's centre is the mean energy of the middle 80% of its filled states, over all its element's atoms, and its marks are the means around their 10% and 90% points. Its count includes its share of the bonds, so a formally empty shell has one too.", "Energies are from the valence-band top, and states are counted down to −17 eV. A shell may have gaps between its marks, so its centre is a mean and needn't be a level. Weight in a distant band can pull a mark far out, and the centre too.", "The shares of the highest filled and the lowest empty state are means over any states that are degenerate with them. Those within 0.3 eV can differ, since a flatter band nearby can outweigh that state.", "The empty d shell of Cs isn't projected on, so the other atoms' shares take in part of that weight.", "The d shell of Pr is wide enough to take in part of the neighbours' states, so its weight in the filled states can be too high.", "These states are calculated without spin–orbit coupling, which would split Cs 5p, Hg 5d and Se 4p.", "The remaining notes are on the crystal's structure and ground state.", "Pr is calculated as trivalent, with its 4f electrons held in the core, so their moment and levels are left out. Its PAW file is pslibrary's, regenerated with an added f projector that was set by agreement with VASP.", "The gap in r²SCAN+rVV10 is typically 20 to 30% too narrow, by our tests.", "With spin–orbit coupling a gap in r²SCAN+rVV10 is usually too narrow, so it needn't be nearer the real one than the gap without.", "The ground state's values with spin–orbit coupling are our DFT code's without it, plus the changes that VASP finds in r²SCAN, since our DFT code can't add it with our PAW files that hold 4f electrons in the core."], "caution": "Some of these results are doubtful; see the notes after them.", "values": {"filled_shells": {"Cs 5p": {"electrons_per_atom": 6.0, "centre_eV": -7.92, "lower_mark_eV": -8.1, "upper_mark_eV": -7.6}, "Pr 5d": {"electrons_per_atom": 1.9, "centre_eV": null, "lower_mark_eV": null, "upper_mark_eV": -1.1}, "Hg 5d": {"electrons_per_atom": 9.9, "centre_eV": -6.57, "lower_mark_eV": -6.7, "upper_mark_eV": -5.8}, "Se 4p": {"electrons_per_atom": 4.9, "centre_eV": -1.54, "lower_mark_eV": -3.8, "upper_mark_eV": -0.5}}, "shares_within_0.3_eV_of_the_valence_band_top_percent": {"Se 4p": 93, "Hg 5d": 3, "Pr 5d": 2, "the rest": 2}, "shares_within_0.3_eV_of_the_conduction_band_bottom_percent": {"Se 4p": 32, "Pr 5d": 5, "the rest": 63}, "shares_of_the_highest_filled_state_percent": {"Se 4p": 95, "Hg 5d": 4, "the rest": 1}, "shares_of_the_lowest_empty_state_percent": {"Se 4p": 27, "Pr 5d": 5, "the rest": 68}}, "structure": {"cell": {"a": 4.367, "b": 15.758, "c": 11.336}, "sites": [["Cs", "4c", 0, 0.2569, 0.25], ["Pr", "4a", 0, 0, 0], ["Hg", "4c", 0, 0.5458, 0.25], ["Se", "4c", 0, 0.9376, 0.25], ["Se", "8f", 0, 0.3733, 0.549]], "relaxed_in": "r²SCAN+rVV10", "starting_structure": "a measured one from the Crystallography Open Database"}, "ground_state": {"method": "r²SCAN+rVV10", "program": "our DFT code", "energy_above_hull_meV_per_atom": 0, "magnetic_order_without_4f_moments": "none"}, "notes_on_the_results": {"notes": ["Part of Pr 5d lies far down, among the s bands, which pull its lower mark down to −10.3 eV, and can pull its centre too, which comes out at −2.70 eV, so neither is given as a value.", "The highest energy at which Cs 5p holds most of the states is −7.66 eV, and the next band begins 0.90 eV above that.", "The rest of the states lies in shells that aren't named, such as most elements' outer s, or in no orbital, as between the atoms. At the conduction-band bottom it is so large that the named shells are a poor description. Most metals' empty p shells aren't projected on, so their neighbours' counts and shares take in part of that weight.", "The remaining notes are on the crystal's structure and ground state.", "The ground state's band edges weren't searched for again with spin–orbit coupling, so its gap with that may be too wide."]}, "run_times": {"this_property": ["Our DFT code, r²SCAN+rVV10 single point with density of states (12 atoms, 108 k-points, 845-point k-mesh for the density of states): 43 s on 16 vCPUs (AMD EPYC)."]}}